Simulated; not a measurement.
{"formula": "Tl2ThBr4Cl2", "space_group": "C2/m", "property": "orbital make-up of the electronic states", "method": {"name": "r²SCAN+rVV10, with Löwdin's projections of the states", "program": "our DFT code", "known_error": "In our tests on 61 crystals, our DFT code and VASP agreed within 0.05 eV on a centre and 1 point on a share nine times in ten, but another choice of orbitals often changes a share by 10 to 60% of itself, and typically moves a centre by 0.1 eV, or by 0.3 for an early metal's d and 0.7 for a metal's p."}, "notes": ["Our DFT code projects the states on free atoms' orbitals, made orthogonal by Löwdin's method, and our own script averages over energy, so counts and shares are approximate.", "A shell's centre is the mean energy of the middle 80% of its filled states, over all its element's atoms, and its marks are the means around their 10% and 90% points. Its count includes its share of the bonds, so a formally empty shell has one too.", "Energies are from the valence-band top, and states are counted down to −12 eV, or −17 for Tl 6s, Tl 6p, Th 6d, Br 4p and Cl 3p. A shell may have gaps between its marks, so its centre is a mean and needn't be a level. Weight in a distant band can pull a mark far out, and the centre too.", "The shares of the highest filled and the lowest empty state are means over any states that are degenerate with them. Those within 0.3 eV can differ, since a flatter band nearby can outweigh that state.", "In reality the 5f states of Th are much changed by spin–orbit coupling and by correlation, which are left out, so their figures are only a rough guide.", "The rest of the states lies in shells that aren't named, such as most elements' outer s, or in no orbital, as between the atoms. Most metals' empty p shells aren't projected on, so their neighbours' counts and shares take in part of that weight.", "The d shell of Th is wide enough to take in part of the neighbours' states, so its weight in the filled states can be too high.", "The f shell of Th is empty in the free atom, so its count is mixed in from other states, and its weight in the filled states depends much on the projection.", "r²SCAN puts the empty f levels of Th too low, so their share of the lowest empty states can be too high.", "These states are calculated without spin–orbit coupling, which would split Br 4p, Th 5f, Th 6d and Tl 6p.", "The remaining notes are on the crystal's structure and ground state.", "Without spin–orbit coupling, the gap in r²SCAN+rVV10 of a halide of Tl or Pb is typically about 10% too narrow.", "With spin–orbit coupling a gap in r²SCAN+rVV10 is usually too narrow, so it needn't be nearer the real one than the gap without."], "caution": "The crystal's structure or ground state is in some doubt; see the notes after the results.", "structure": {"cell": {"a": 12.911, "b": 7.608, "c": 7.773, "beta": 127.88}, "sites": [["Tl", "4i", 0.2402, 0, 0.745], ["Th", "2a", 0, 0, 0], ["Br", "8j", 0.0487, 0.2584, 0.793], ["Cl", "4i", 0.2524, 0, 0.3416]], "relaxed_in": "r²SCAN+rVV10", "starting_structure": "a calculated one from the Alexandria database"}, "values": {"filled_shells": {"Tl 6s": {"electrons_per_atom": 2.0, "centre_eV": -3.06, "lower_mark_eV": -4.0, "upper_mark_eV": -0.3}, "Tl 6p": {"electrons_per_atom": 0.7, "centre_eV": null, "lower_mark_eV": null, "upper_mark_eV": -0.8}, "Th 6d": {"electrons_per_atom": 2.1, "centre_eV": null, "lower_mark_eV": null, "upper_mark_eV": -1.0}, "Th 5f": {"electrons_per_atom": 0.6, "centre_eV": -0.87, "lower_mark_eV": -1.7, "upper_mark_eV": -0.3}, "Br 4p": {"electrons_per_atom": 5.3, "centre_eV": -1.1, "lower_mark_eV": -2.5, "upper_mark_eV": -0.3}, "Cl 3p": {"electrons_per_atom": 5.4, "centre_eV": -1.58, "lower_mark_eV": -2.7, "upper_mark_eV": -0.5}}, "shares_within_0.3_eV_of_the_valence_band_top_percent": {"Br 4p": 68, "Cl 3p": 14, "Tl 6s": 13, "Th 5f": 2, "Tl 6p": 1, "Th 6d": 1, "the rest": 1}, "shares_within_0.3_eV_of_the_conduction_band_bottom_percent": {"Tl 6p": 72, "Th 5f": 11, "Th 6d": 4, "Br 4p": 2, "Cl 3p": 1, "the rest": 10}, "shares_of_the_highest_filled_state_percent": {"Br 4p": 61, "Tl 6s": 22, "Cl 3p": 13, "Th 5f": 1, "Tl 6p": 1, "the rest": 1}, "shares_of_the_lowest_empty_state_percent": {"Tl 6p": 82, "Th 6d": 3, "Cl 3p": 2, "Br 4p": 1, "the rest": 12}}, "ground_state": {"method": "r²SCAN+rVV10", "program": "our DFT code", "energy_above_hull_meV_per_atom": 43, "magnetic_order": "none"}, "notes_on_the_results": {"notes": ["Part of Tl 6p lies far down, among the s bands, which pull its lower mark down to −13.7 eV, and can pull its centre too, which comes out at −3.66 eV, so neither is given as a value.", "Part of Th 6d lies far down, among the s bands, which pull its lower mark down to −13.6 eV, and can pull its centre too, which comes out at −3.51 eV, so neither is given as a value.", "The remaining notes are on the crystal's structure and ground state.", "The crystal's relaxation moved far from the starting structure."]}, "run_times": {"this_property": ["Our DFT code, r²SCAN+rVV10 single point with density of states (9 atoms, 5×5×5 k-mesh, 10×10×10 k-mesh for the density of states): 55 s on 16 vCPUs (Intel Xeon)."]}}